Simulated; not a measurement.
{"formula": "KV2O4(IO3)3", "space_group": "Ima2", "property": "relaxed structure and ground state", "method": {"name": "BLYP", "program": "dft", "in_general": "The crystal is relaxed with density functional theory in a plane-wave PAW code, using BLYP, a GGA functional, with spin. DFT starts from a learned potential's guess (PET-MAD or PET-OMat) where that lies near the starting structure, and from the starting structure too where the guess goes far. A few collinear magnetic orders are tried wherever a moment survives, and the relaxation keeps the starting symmetry unless such an order lowers it. All this is at 0 K, for perfectly ordered crystals, without zero-point energy, spin–orbit coupling, a Hubbard U or long-range dispersion forces."}, "values": {"volume_Å3_per_atom": 17.53, "density_g_per_cm3": 3.64, "formation_energy_eV_per_atom": -1.174, "band_gap_eV": 1.78, "least_direct_gap_eV": 1.78, "magnetic_order": "none"}, "structure": {"cell": {"a": 13.971, "b": 11.174, "c": 8.534}, "sites": [["K", "4b", 0.25, 0.0869, 0.0177], ["V", "8c", 0.1294, 0.0178, 0.4576], ["I", "4b", 0.25, 0.7053, 0.1993], ["I", "8c", 0.0161, 0.2372, 0.2346], ["O", "4a", 0, 0, 0.484], ["O", "4b", 0.25, 0.5166, 0.8813], ["O", "4b", 0.25, 0.644, 0.3964], ["O", "8c", 0.0408, 0.175, 0.91], ["O", "8c", 0.1075, 0.1102, 0.2604], ["O", "8c", 0.0971, 0.659, 0.7821], ["O", "8c", 0.146, 0.6178, 0.1144], ["O", "8c", 0.1507, 0.1273, 0.5764]], "relaxed_in": "BLYP", "starting_structure": "a measured one from the Crystallography Open Database", "before_relaxation": {"space_group": "Ima2", "cell": {"a": 14.136, "b": 10.201, "c": 8.064}, "sites": [["K", "4b", 0.25, 0.1102, 0], ["V", "8c", 0.1285, 0.0163, 0.4576], ["I", "4b", 0.25, 0.7178, 0.2138], ["I", "8c", 0.0088, 0.2446, 0.2306], ["O", "4a", 0, 0, 0.5167], ["O", "4b", 0.25, 0.5158, 0.8722], ["O", "4b", 0.25, 0.6489, 0.4195], ["O", "8c", 0.0384, 0.1574, 0.9034], ["O", "8c", 0.0968, 0.111, 0.2551], ["O", "8c", 0.0973, 0.6564, 0.8021], ["O", "8c", 0.1522, 0.6196, 0.1287], ["O", "8c", 0.1542, 0.1411, 0.5747]]}}, "measured": ["Measured at an unlisted temperature: a = 14.136 Å, b = 10.201 Å and c = 8.064 Å (Sun et al., Journal of the American Chemical Society, 2011; COD 4105915). The relaxed volume is 14.6% larger. In the measured cell, the relaxed fractional coordinates put every atom within 0.30 Å of its measured place."], "notes_on_the_results": {"notes": ["Relaxed KV₂O₄(IO₃)₃: space group Ima2, 38 atoms in the primitive cell, 17.53 Å³ per atom, 3.64 g/cm³", "Neighbours: K has 8 O at 2.78 to 3.52 Å [4 more O at 4.04 to 4.15 Å]. V has 6 O (1 at 1.62, 4 at 1.83 to 2.03 and 1 at 2.52 Å) [VO₆ octahedron, uneven bonds, angles 78 to 102°]. I1 and I2 have 3 O at 1.82 to 1.92 Å [IO₃ trigonal pyramid]. O1 has 2 V at 1.83 Å (166° apart). O2 has 2 V at 1.85 Å (132° apart). O3 has 1 I at 1.82 Å and 1 K at 2.78 Å. O4 has 1 I at 1.82 Å and 1 K at 3.22 Å. O5 has 1 I at 1.92 Å, 1 V at 2.00 Å (I–O–V 125°) and 1 K at 2.88 Å. O6 has 1 I at 1.85 Å and 1 V at 2.52 Å (I–O–V 131°). O7 has 1 I at 1.90 Å and 1 V at 2.03 Å (I–O–V 136°). O8 has 1 V at 1.62 Å and 1 K at 3.52 Å. The shortest V–V distance is 3.37 Å.", "Formation energy: −1.174 eV per atom, from bcc K (space group Im-3m), bcc V (space group Im-3m), solid I₂ (space group Cmce) and O₂ molecules.", "Magnetism: no moments survive from a start with parallel spins.", "Band gap (BLYP): 1.78 eV, direct, at a point near k = (0.72, 0, 0). Here k is in the reciprocal axes of the conventional cell."]}, "run_times": {"this_calculation": ["The learned potential PET-OMat, first guess at the structure, which DFT may not use (38 atoms): 9 s on 4 vCPUs (Intel Xeon).", "BLYP single point (38 atoms, 3×3×3 k-mesh, spin-polarised): 1.8 min on 4 vCPUs (AMD EPYC).", "BLYP relaxation, 3 runs (38 atoms): from 17 s (16 k-points, 7 steps) to 30 s (3×3×3 k-mesh, 11 steps) on 16 vCPUs (AMD EPYC), summing to 66 s.", "BLYP single point with band energies, 2 runs (38 atoms, 16 k-points): 12 s (bands at 14 k-points) and 23 s (bands at 47 k-points) on 16 vCPUs (AMD EPYC).", "Together these used 35 vCPU-minutes."]}}